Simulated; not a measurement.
{"formula": "Ba8BiP4", "space_group": "C2/m", "property": "relaxed structure and formation energy", "method": {"name": "r²SCAN+rVV10", "program": "dft"}, "notes": ["A learned potential took the relaxation's first steps, and DFT finished it. No distortion of lower symmetry was looked for, except any that an order of spins or orbitals brings, so the crystal may be unstable against one.", "The values with spin–orbit coupling rest on a further run, with no atom moved and the spins started along c. All the others leave it out.", "The hull is built from a list of measured and predicted phases of these elements, in the same method. Most of those were relaxed by a learned potential and then loosely by DFT, which in a few left the potential's cell as it was.", "Without spin–orbit coupling, which lowers free atoms of Tl, Pb, Bi and Po, the cohesive energy is too high.", "The states at the Fermi level are averaged over about 0.1 eV.", "A label such as Ba1 counts that element's sites, in the structure's order.", "The formation energy is relative to bcc Ba, rhombohedral Bi and black P (measured enthalpies usually start from red P or else from white P, which lies higher).", "Our list of phases has no other structure of this formula, so none was compared."], "caution": "Some of these results are doubtful; see the notes after them.", "values": {"formation_energy_eV_per_atom": -1.114, "energy_above_hull_meV_per_atom": 113, "cohesive_energy_eV_per_atom": 3.77, "band_gap_eV": 0.0, "states_at_fermi_level_per_eV_per_atom": 0.18, "unenhanced_sommerfeld_coefficient_mJ_per_K2_per_mol_of_atoms": 0.41, "density_g_per_cm3": 3.8, "volume_Å3_per_atom": 48.12, "magnetic_order": "ferromagnetic", "kind_of_order_is_decided_in_this_method": false, "net_moment_μB_per_formula_unit": 0.89, "formation_energy_with_spin_orbit_eV_per_atom": -1.115, "band_gap_with_spin_orbit_eV": 0.0, "states_at_fermi_level_with_spin_orbit_per_eV_per_atom": 0.18, "dimensions_of_bonding": 3, "is_polar": false, "nearest_neighbours_Å": {"Ba–P": 3.08, "Ba–Bi": 3.55}, "neighbours": {"Ba1": "3 P (2 at 3.21 and 1 at 3.25 Å) and 1 Bi at 3.55 Å [BaP₃Bi, with angles of 84, 96, 98 and 131°]", "Ba2": "3 P (1 at 3.08 and 2 at 3.13 Å) [BaP₃, with angles of 91 and 96°]", "Ba3": "3 P (1 at 3.14, 1 at 3.23 and 1 at 3.24 Å) and 1 Bi at 3.58 Å [BaP₃Bi, with angles of 83 to 137°]", "Bi": "6 Ba (2 at 3.55 and 4 at 3.58 Å) [octahedron, angles 73 to 107°]", "P1": "6 Ba (2 at 3.13, 2 at 3.21 and 2 at 3.23 Å) [PBa₆ octahedron, angles 82 to 100°]", "P2": "6 Ba at 3.08 to 3.25 Å [PBa₆ octahedron, angles 82 to 107°]"}, "lowest_mixture_of_other_formulas": [{"formula": "Ba5BiP2", "space_group": "I4/mcm", "share_of_atoms": 0.615, "formation_energy_eV_per_atom": -1.207, "structure_is_by_analogy": true}, {"formula": "Ba3P2", "space_group": "I-42d", "share_of_atoms": 0.385, "formation_energy_eV_per_atom": -1.259, "structure_is_from": "the Materials Project"}], "energy_above_that_mixture_meV_per_atom": 113}, "structure": {"cell": {"a": 16.263, "b": 9.306, "c": 11.328, "beta": 133.13}, "sites": [["Ba", "4i", 0.0037, 0, 0.3171], ["Ba", "4i", 0.4757, 0, 0.2842], ["Ba", "8j", 0.2337, 0.2296, 0.2961], ["Bi", "2a", 0, 0, 0], ["P", "4h", 0, 0.2602, 0.5], ["P", "4i", 0.2753, 0, 0.5478]], "relaxed_in": "r²SCAN+rVV10", "before_relaxation": {"source": "a calculated one from the Alexandria database", "space_group": "C2/m", "cell": {"a": 16.368, "b": 9.401, "c": 11.504, "beta": 133.17}, "sites": [["Ba", "4i", 0.0032, 0, 0.3166], ["Ba", "4i", 0.4775, 0, 0.2896], ["Ba", "8j", 0.2331, 0.2312, 0.2974], ["Bi", "2a", 0, 0, 0], ["P", "4h", 0, 0.2586, 0.5], ["P", "4i", 0.2736, 0, 0.5437]]}}, "notes_on_the_results": {"notes": ["Through its 3 P, each Ba shares edges with 3 Ba, and corners with 9 Ba (Ba–P–Ba 82 to 177°). That count leaves out Bi.", "The magnetic order is undecided, since no order with opposed spins was tried. DFT often gives a metal weak moments that the real one lacks, so this one's may not be real.", "It has no gap, as the valence and conduction bands overlap, by at least 0.30 eV.", "With spin–orbit coupling it has no gap, as the valence and conduction bands, of both spins together, overlap by at least 0.28 eV. Without it there is none, as they overlap by at least 0.30 eV. The two overlaps come from different k-points, so a change in them needn't all be the coupling's."], "on_the_method": {"known_error": "On compounds with a large volume per atom in our tests, it missed measured formation enthalpies by 0.06 eV per atom and volumes by 1.7% on average. Its competing phases and elements may have used any of our builds. Put on one zero, their energies agreed within 0.13 meV per atom in nine of ten, but about one magnetic run in fifty ended in another state."}}, "run_times": {"relaxation_and_ground_state": ["The learned potential PET-MAD, first guess at the structure, which DFT may not use (13 atoms): 9 s on 4 vCPUs (AMD EPYC).", "r²SCAN+rVV10 single point (13 atoms, 16 k-points, spin-polarised): 16 s on 4 vCPUs (AMD EPYC).", "r²SCAN+rVV10 single point, 3 runs (13 atoms, 96 k-points, light settings): from 10 s to 17 s (spin-polarised) on 16 vCPUs (AMD EPYC), summing to 41 s.", "r²SCAN+rVV10 relaxation, 4 runs (13 atoms): from 20 s (162 k-points, 2 steps) to 35 s (4×4×4 k-mesh, spin-polarised, 6 steps) on 16 vCPUs (AMD EPYC), summing to 1.8 min.", "r²SCAN+rVV10 single point with band energies, 5 runs (13 atoms, 162 k-points, spin-polarised): from 20 s to 44 s (both of those: bands at 15 k-points) on 16 vCPUs (AMD EPYC), summing to 2.8 min.", "r²SCAN+rVV10 single point with density of states (13 atoms, 45 k-points, 360-point k-mesh for the density of states, spin-polarised): 32 s on 16 vCPUs (AMD EPYC).", "r²SCAN+rVV10+SOC single point with density of states (13 atoms, 45 k-points, 360-point k-mesh for the density of states): 2.2 min on 16 vCPUs (AMD EPYC).", "r²SCAN+rVV10+SOC single point with band energies (13 atoms, 45 k-points, bands at 15 k-points): 48 s on 16 vCPUs (AMD EPYC).", "Together these used 2.4 vCPU-hours."]}}